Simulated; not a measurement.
{"formula": "Sr7GeN6", "space_group": "Pbcn", "property": "point defect", "of": {"defect": "Ge vacancy"}, "method": {"name": "HSE06 supercell at one k-point, with the atoms held where r²SCAN left them after a search in PBEsol, and corrected for its size", "program": "VASP 6.6.1, with our DFT code for the band gap and the permittivities, and pydefect 0.10.1 for the correction"}, "notes": ["Charges from +4 to −4 were calculated, in a supercell of 112 atoms whose images lie 13.1 Å apart. There, at one mean-value k-point, away from Γ, VASP relaxed 65 defect structures with PBEsol, and then, with r²SCAN, the best at each charge that the defect held. A relaxation stops, often at its first step in the second functional, once it is predicted to gain under 4 meV more in the first or 8 meV in the second, and that gain is counted. One that runs out of steps may have up to 50 meV left. The size correction (after Kumagai and Oba) uses a static permittivity of 17 to 20 by axis.", "At a charge of −2 or above, the vacancy's holes can bond the anions around it in many ways. So further starting structures brought those anions together, or moved one towards the empty site. The most promising new structures, if any, were also relaxed in r²SCAN, and count where it finds them clearly lower. A still lower one isn't ruled out.", "The remaining notes are on the crystal's structure and ground state.", "The gap in r²SCAN is typically 20 to 30% too narrow, by our tests."], "caution": "Some of these results are doubtful; see the notes after them.", "structure": {"cell": {"a": 11.555, "b": 6.565, "c": 13.832}, "sites": [["Sr", "4c", 0, 0.0624, 0.25], ["Sr", "8d", 0.0383, 0.2367, 0.5211], ["Sr", "8d", 0.205, 0.3914, 0.1228], ["Sr", "8d", 0.2253, 0.3555, 0.8741], ["Ge", "4c", 0, 0.5725, 0.25], ["N", "8d", 0.0448, 0.4043, 0.3559], ["N", "8d", 0.1264, 0.2572, 0.7091], ["N", "8d", 0.1661, 0.0945, 0.9975]], "relaxed_in": "r²SCAN", "starting_structure": "a measured one from the Crystallography Open Database"}, "values": {"host_band_gap_eV": 2.15, "stable_charges": null, "transition_levels": [{"charges": "+4/+3", "above_valence_band_eV": 0.45, "below_conduction_band_eV": 1.7}, {"charges": "+3/+1", "above_valence_band_eV": 1.25, "below_conduction_band_eV": 0.9}, {"charges": "+1/-1", "above_valence_band_eV": null, "below_conduction_band_eV": null}, {"charges": "-1/-4", "above_valence_band_eV": 1.82, "below_conduction_band_eV": 0.33}]}, "ground_state": {"method": "r²SCAN", "program": "our DFT code", "energy_above_hull_meV_per_atom": 0, "magnetic_order": "none"}, "notes_on_the_results": {"notes": ["VASP then ran HSE06 on nine of the defect's structures and on the perfect cell, with the atoms held. Those are the states that were stable in r²SCAN or might become so, and the hybrid hasn't tested any other charge. The valence-band top is the perfect cell's highest level, moved by r²SCAN's step from its k-point to the true top, and the gap of 2.2 eV is HSE06's by our DFT code.", "The study in r²SCAN has these doubts. The closed shell at a charge of 0 came out unstable beside a stable open one, from whose structure it wasn't started. So a lower form or spin of it may have been missed, and its energy and levels aren't settled. The hybrid ran only on its structures, so a level beside a charge of 0 isn't settled here either.", "As the Fermi level rises through the gap, the defect's charge seems to go from +4 to +3, then +1, then −1, then −4. (+4/+3) lies 0.45 eV above the valence-band top and 1.70 eV below the conduction-band bottom. (+3/+1) lies 1.25 eV above the valence-band top and 0.90 eV below the conduction-band bottom. It takes more than one electron at once (negative U), and there the charge +2 lies 0.17 eV higher. (+1/−1) isn't settled, and came out 1.73 eV above the valence-band top and 0.43 eV below the conduction-band bottom. It takes more than one electron at once, but there the charge 0 lies 0.10 eV higher, so near that a negative U isn't shown. (−1/−4) lies 1.82 eV above the valence-band top and 0.33 eV below the conduction-band bottom. It takes more than one electron at once (negative U), and there the charge −2 lies 0.79 eV higher and −3 lies 0.33 eV higher.", "Counting from the valence-band top, the study from r²SCAN's energies, in the same gap, has (+4/+3) at 0.52 eV; (+3/+1) at 1.21 eV; (+1/−1) at 1.65 eV; (−1/−4) at 1.75 eV. Not all of that study's levels are settled.", "At a charge of −4, one Sr atom nearby moves 1.0 Å towards the site, and then has 4 N at 2.51 to 2.81 Å, while one other Sr atom moves 1.0 Å towards the site. At a charge of −1, with one unpaired electron and 78% of the atoms' spin on two N, one N atom nearby moves 2.9 Å, into the empty site, and then has 1 N at 1.27 Å. At a charge of +1, with one unpaired electron and 46% of the atoms' spin on three Sr, one N atom nearby moves 2.3 Å, into the empty site, and then has 2 N at 1.33 Å. At a charge of +3, with one unpaired electron and 45% of the atoms' spin on three Sr, one N atom nearby moves 2.6 Å, into the empty site, and then has 2 N at 1.37 Å, while one other N atom moves 1.7 Å towards the site, and 4 atoms have between them formed 3 N–N bonds of 1.35 to 1.38 Å. At a charge of +4, one N atom nearby moves 2.4 Å, into the empty site, and then has 3 N at 1.37 Å.", "At a charge of +3, HSE06 leaves a force of 1.1 eV/Å, net of any in the perfect cell, on an atom, so that state might gain up to some tenths of an eV by relaxing.", "At a charge of +4 it has in effect become N on Ge's site beside a vacancy of N. No barrier to that change was calculated, so a plain vacancy may persist, with other levels. Only the nearest neighbours are listed, so longer bonds may be left out."], "on_the_method": {"known_error": "This sort of defect wasn't checked systematically, but donors' levels deeper than 0.1 eV were 0.3 eV from measured ones on average, and anion vacancies' 0.5 eV."}}, "run_times": {"this_property": ["Our DFT code, r²SCAN single point (56 atoms, 8 k-points): 30 s on 4 vCPUs (AMD EPYC).", "Our DFT code, HSE06 single point with band energies (56 atoms, 6 k-points, bands at 1 k-point): 3.9 min on 32 vCPUs (AMD EPYC).", "Our DFT code, r²SCAN single point with band energies (56 atoms, 45 k-points, bands at 4 k-points): 21 s on 16 vCPUs (AMD EPYC).", "Our DFT code, r²SCAN DFPT Γ-point phonons, permittivity and Born charges with their ground state (56 atoms, 16 k-points, further k-points of its own for the field's response): 6.5 min on 16 vCPUs (AMD EPYC).", "pydefect, finite-size charge corrections, 81 runs: 2 to 3 s each on 4 vCPUs, summing to 3.5 min.", "Its runs, timed or not, include those on the perfect crystal, and the semilocal search for the defect's structures."]}}